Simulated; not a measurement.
{"material": "amorphous Ga₀.₉In₀.₁O₁.₅ on Si", "family": "amorphous insulators on silicon, germanium and other cubic channels", "design": {"channel": "Si", "host": "Ga", "guest": "In", "share": 0.1, "nitrogen": 0}, "what": "one periodic stack of amorphous Ga₀.₉In₀.₁O₁.₅ and Si(001), with two interfaces", "formula": "Ga49In5O97Si88", "method": "A stack is periodic, with two abrupt interfaces on Si(001), and has no native oxide, interlayer, hydrogen or fixed charge. The insulator has just enough extra anions to take the electrons of the faces' cut bonds. The insulator was melted and quenched between the faces by the learned potential PET-MAD, with every mass set to 25 u, under restraints that keep the channel whole, its back bonds free of anions, the anions apart and the film unpolarised. Then r²SCAN relaxed it for up to about eight steps at one k-point, with the channel's inner planes held, and lined up the two sides by the potentials at their atoms. The insulator's edges are medians over 6 cells of the glass alone, which PET-MAD quenched and r²SCAN relaxed. They are from PBE0 with 1/ε∞ of exact exchange, in one snapshot of PET-MAD's zero-point and 300 K vibrations. The channel's edges are HSE06's at r²SCAN's lattice, with the valence edge raised as spin–orbit coupling raises r²SCAN's. The code is our DFT code, but for the channel's lattice and spin–orbit shift and the glass's ε∞, which are VASP's.", "check_against_measurements": {"summary": "This method failed its check, against internal photoemission from one group on 12 channels and photoemission from seven groups on silicon. Between channels, a change in the insulator's conduction edge over the channel's valence edge was 0.68 eV off (root mean square), where 0.5 was allowed and predicting no change gives 0.70. A change of insulator was 0.69 eV off for electrons, against 0.64, and 0.87 for holes, against 0.92. Without silica, both were about twice as far off as predicting no change. Against internal photoemission, the conduction edges of insulators other than silica lay 0.5 eV too low on silicon, on average, and 0.5 eV too high on germanium. Barriers for holes were 0.7 eV too high on average, and Al₂O₃'s and HfO₂'s on silicon 0.9 to 2.3 eV too high. Nine of the alloy channels weren't compared, SiGe among them. The channel's gap, which the barrier for electrons subtracts, is unchecked, as are the density, the permittivity and the bonds.", "properties": {}}, "caveats": ["The potential feels no long-range field, and it sets where the ions near the interface end up, and so the interface's dipole. Melting eight pairs again in r²SCAN moved their mean barriers by up to 0.7 eV, and the standard errors leave that out.", "A stack has a gap if r²SCAN gives it over 0.3 eV at its one k-point. The others are averaged in, and the mean is unsound if they are the majority.", "By our own rule, a cell is partly crystallised if its cations' strongest Bragg peak is over half a perfect crystal's. Glassy ones have 0.15 to 0.4 of it, and some lie between.", "The hybrid's gaps of these glasses can miss those of real films by about 2 eV either way. Silica's is 9.9 eV against a measured 8.9 (Afanas'ev and Stesmans, 2000)."], "this_stack": {"electron_barrier_ev": -0.7, "hole_barrier_ev": 3.911, "r2scan_gap_at_one_k_point_ev": 0.317}, "mean_of_all_stacks": {"electron_barrier_ev": null, "hole_barrier_ev": null, "percent_with_a_gap": 10.0}, "partly_crystallised": false, "strongest_bragg_peak_of_the_cations": 0.22, "mean_atom_of_the_channel_faces": {"bonds_to_insulator_anions": 2.062, "bonds_to_insulator_cations": 0.0, "bonds_along_the_face": 0.0, "share_with_under_four_bonds": 0.0}, "largest_force_left_ev_angstrom": 0.109, "quench_ps": 14.7, "structure_from_learned_potential": {"lattice_angstrom": [[10.88, 0.0, 0.0], [0.0, 10.88, 0.0], [0.0, 0.0, 31.823]], "sites_fractional": [["Si", 0.9231, 0.0072, 0.4579], ["Si", 0.2722, 0.2852, 0.4285], ["Si", 0.0152, 0.5092, 0.4324], ["Si", 0.2248, 0.7169, 0.4333], ["Si", 0.5137, 0.0326, 0.4208], ["Si", 0.7161, 0.2394, 0.4303], ["Si", 0.4909, 0.4821, 0.43], ["Si", 0.7238, 0.7974, 0.4332], ["Si", 0.1251, 0.3831, 0.3845], ["Si", 0.3673, 0.1387, 0.383], ["Si", 0.1352, 0.8581, 0.3847], ["Si", 0.3738, 0.6245, 0.3869], ["Si", 0.6229, 0.3784, 0.3831], ["Si", 0.8795, 0.1218, 0.392], ["Si", 0.6194, 0.8898, 0.3788], ["Si", 0.8631, 0.6348, 0.3948], ["Si", 0.0005, 0.2479, 0.3451], ["Si", 0.248, 0.9993, 0.3435], ["Si", 0.9926, 0.7469, 0.3453], ["Si", 0.2523, 0.5025, 0.3416], ["Si", 0.5, 0.2528, 0.3404], ["Si", 0.7586, 0.008, 0.3419], ["Si", 0.4968, 0.7495, 0.3423], ["Si", 0.7538, 0.5071, 0.3447], ["Si", 0.125, 0.125, 0.2991], ["Si", 0.375, 0.375, 0.2991], ["Si", 0.125, 0.625, 0.2991], ["Si", 0.375, 0.875, 0.2991], ["Si", 0.625, 0.125, 0.2991], ["Si", 0.875, 0.375, 0.2991], ["Si", 0.625, 0.625, 0.2991], ["Si", 0.875, 0.875, 0.2991], ["Si", 0.0, 0.0, 0.2564], ["Si", 0.25, 0.25, 0.2564], ["Si", 0.0, 0.5, 0.2564], ["Si", 0.25, 0.75, 0.2564], ["Si", 0.5, 0.0, 0.2564], ["Si", 0.75, 0.25, 0.2564], ["Si", 0.5, 0.5, 0.2564], ["Si", 0.75, 0.75, 0.2564], ["Si", 0.125, 0.375, 0.2137], ["Si", 0.375, 0.125, 0.2137], ["Si", 0.125, 0.875, 0.2137], ["Si", 0.375, 0.625, 0.2137], ["Si", 0.625, 0.375, 0.2137], ["Si", 0.875, 0.125, 0.2137], ["Si", 0.625, 0.875, 0.2137], ["Si", 0.875, 0.625, 0.2137], ["Si", 0.0, 0.25, 0.1709], ["Si", 0.25, 0.0, 0.1709], ["Si", 0.0, 0.75, 0.1709], ["Si", 0.25, 0.5, 0.1709], ["Si", 0.5, 0.25, 0.1709], ["Si", 0.75, 0.0, 0.1709], ["Si", 0.5, 0.75, 0.1709], ["Si", 0.75, 0.5, 0.1709], ["Si", 0.125, 0.125, 0.1282], ["Si", 0.375, 0.375, 0.1282], ["Si", 0.125, 0.625, 0.1282], ["Si", 0.375, 0.875, 0.1282], ["Si", 0.625, 0.125, 0.1282], ["Si", 0.875, 0.375, 0.1282], ["Si", 0.625, 0.625, 0.1282], ["Si", 0.875, 0.875, 0.1282], ["Si", 0.0028, 0.9981, 0.0835], ["Si", 0.2561, 0.243, 0.0861], ["Si", 0.0066, 0.4938, 0.0837], ["Si", 0.2533, 0.7463, 0.083], ["Si", 0.5044, 0.9951, 0.0853], ["Si", 0.7562, 0.2465, 0.0834], ["Si", 0.5007, 0.502, 0.0863], ["Si", 0.7588, 0.7423, 0.0871], ["Si", 0.1348, 0.3629, 0.042], ["Si", 0.3853, 0.1228, 0.0422], ["Si", 0.1328, 0.8746, 0.0395], ["Si", 0.3761, 0.6159, 0.0397], ["Si", 0.6373, 0.388, 0.0451], ["Si", 0.8769, 0.1166, 0.0376], ["Si", 0.6303, 0.8624, 0.0463], ["Si", 0.8889, 0.6277, 0.0419], ["Si", 0.0325, 0.2193, 0.9974], ["Si", 0.2483, 0.0144, 0.9972], ["Si", 0.9913, 0.7685, 0.9957], ["Si", 0.2776, 0.4624, 0.9964], ["Si", 0.4992, 0.2746, 0.0062], ["Si", 0.7659, 0.9577, 0.9997], ["Si", 0.5273, 0.7239, 0.0011], ["Si", 0.7449, 0.529, 0.9989], ["Ga", 0.2615, 0.2891, 0.7387], ["Ga", 0.0311, 0.5184, 0.8283], ["O", 0.4767, 0.7031, 0.5288], ["Ga", 0.928, 0.2266, 0.6777], ["O", 0.2181, 0.6837, 0.7633], ["O", 0.3824, 0.3822, 0.4411], ["In", 0.7079, 0.8865, 0.5407], ["O", 0.9013, 0.3551, 0.6391], ["Ga", 0.4329, 0.1228, 0.6674], ["Ga", 0.5192, 0.898, 0.6369], ["Ga", 0.1017, 0.8267, 0.781], ["O", 0.6003, 0.2157, 0.9756], ["O", 0.4658, 0.7975, 0.7605], ["O", 0.0787, 0.9284, 0.8955], ["O", 0.7465, 0.7271, 0.7948], ["O", 0.0337, 0.9305, 0.48], ["O", 0.6152, 0.1314, 0.4385], ["O", 0.1229, 0.2906, 0.6167], ["Ga", 0.0299, 0.1608, 0.7825], ["Ga", 0.0232, 0.8804, 0.5343], ["Ga", 0.6914, 0.9504, 0.9027], ["O", 0.1204, 0.0478, 0.6454], ["Ga", 0.7198, 0.041, 0.6796], ["Ga", 0.4, 0.8593, 0.9172], ["O", 0.7503, 0.6108, 0.867], ["O", 0.4496, 0.9735, 0.4608], ["Ga", 0.454, 0.8261, 0.4864], ["Ga", 0.6568, 0.2051, 0.9237], ["O", 0.0618, 0.0077, 0.5718], ["Ga", 0.5265, 0.3677, 0.8695], ["Ga", 0.3427, 0.5763, 0.8771], ["Ga", 0.8913, 0.6625, 0.5689], ["O", 0.4423, 0.0541, 0.7904], ["Ga", 0.21, 0.3083, 0.5238], ["Ga", 0.4943, 0.4093, 0.7798], ["O", 0.1925, 0.2338, 0.7907], ["O", 0.4431, 0.0353, 0.6148], ["O", 0.7353, 0.3033, 0.477], ["Ga", 0.3665, 0.8372, 0.7143], ["O", 0.4228, 0.6865, 0.6922], ["O", 0.4279, 0.6188, 0.8296], ["Ga", 0.1108, 0.7581, 0.901], ["Ga", 0.2474, 0.3676, 0.6458], ["O", 0.4466, 0.4743, 0.9032], ["In", 0.1893, 0.0812, 0.906], ["Ga", 0.327, 0.6488, 0.6424], ["Ga", 0.5917, 0.1104, 0.7664], ["O", 0.8101, 0.6298, 0.6251], ["O", 0.5256, 0.9373, 0.8847], ["O", 0.0397, 0.712, 0.5351], ["O", 0.1413, 0.1157, 0.9795], ["O", 0.1202, 0.6137, 0.446], ["O", 0.9653, 0.8536, 0.8145], ["O", 0.8157, 0.4931, 0.9563], ["Ga", 0.6468, 0.3054, 0.6987], ["O", 0.3984, 0.9277, 0.5394], ["O", 0.2991, 0.9735, 0.9488], ["O", 0.2481, 0.8555, 0.8133], ["Ga", 0.6926, 0.5645, 0.8113], ["O", 0.4622, 0.9564, 0.6891], ["O", 0.9079, 0.2815, 0.7894], ["O", 0.9509, 0.4266, 0.8733], ["O", 0.5461, 0.2194, 0.5578], ["O", 0.0765, 0.4687, 0.7717], ["O", 0.3877, 0.3609, 0.9875], ["Ga", 0.2503, 0.3212, 0.8388], ["Ga", 0.4906, 0.0861, 0.8499], ["O", 0.5947, 0.5439, 0.7585], ["Ga", 0.1483, 0.5897, 0.5546], ["O", 0.5995, 0.4585, 0.5554], ["O", 0.21, 0.5012, 0.9533], ["O", 0.1958, 0.4827, 0.8552], ["O", 0.5683, 0.517, 0.4707], ["O", 0.8099, 0.9035, 0.4564], ["Ga", 0.8543, 0.7358, 0.8425], ["O", 0.6241, 0.4117, 0.8219], ["O", 0.186, 0.2591, 0.8883], ["O", 0.892, 0.8513, 0.5773], ["O", 0.6053, 0.165, 0.6677], ["O", 0.0485, 0.7172, 0.9525], ["O", 0.6414, 0.4298, 0.6588], ["Ga", 0.7902, 0.7681, 0.6569], ["O", 0.8807, 0.8674, 0.9862], ["O", 0.8681, 0.082, 0.652], ["O", 0.754, 0.6748, 0.5351], ["O", 0.9712, 0.4201, 0.47], ["O", 0.7664, 0.1055, 0.8963], ["O", 0.2167, 0.2371, 0.4721], ["Ga", 0.2786, 0.023, 0.8021], ["O", 0.8283, 0.3217, 0.5513], ["O", 0.7178, 0.7268, 0.7082], ["O", 0.0502, 0.2716, 0.5404], ["O", 0.6154, 0.7634, 0.4665], ["Ga", 0.375, 0.7797, 0.5663], ["O", 0.204, 0.8808, 0.7037], ["O", 0.8654, 0.5339, 0.7939], ["O", 0.8201, 0.8684, 0.8789], ["O", 0.0171, 0.6678, 0.8606], ["Ga", 0.9109, 0.415, 0.7524], ["O", 0.7108, 0.3427, 0.892], ["In", 0.5101, 0.3825, 0.6072], ["O", 0.4117, 0.3233, 0.8255], ["O", 0.0018, 0.5275, 0.5798], ["O", 0.6802, 0.9746, 0.9591], ["Ga", 0.1996, 0.5354, 0.7337], ["O", 0.3512, 0.4904, 0.6257], ["O", 0.3146, 0.0635, 0.8573], ["Ga", 0.6671, 0.3144, 0.532], ["Ga", 0.0817, 0.7606, 0.69], ["Ga", 0.843, 0.6749, 0.7481], ["Ga", 0.9518, 0.9631, 0.8582], ["O", 0.5125, 0.2052, 0.8918], ["Ga", 0.9727, 0.9646, 0.6215], ["Ga", 0.805, 0.4837, 0.8997], ["O", 0.3423, 0.4354, 0.7522], ["In", 0.8004, 0.2267, 0.8417], ["Ga", 0.1568, 0.1353, 0.5935], ["O", 0.4765, 0.7844, 0.9593], ["O", 0.455, 0.7576, 0.6171], ["Ga", 0.3518, 0.7273, 0.7975], ["O", 0.9543, 0.8309, 0.6593], ["O", 0.0356, 0.1698, 0.7195], ["O", 0.2413, 0.6994, 0.5896], ["O", 0.9885, 0.2828, 0.9547], ["O", 0.8127, 0.3041, 0.7131], ["O", 0.9937, 0.7564, 0.7399], ["Ga", 0.1564, 0.0519, 0.7032], ["O", 0.6346, 0.626, 0.9879], ["O", 0.6455, 0.1256, 0.8213], ["Ga", 0.6084, 0.599, 0.5193], ["O", 0.1783, 0.3863, 0.6987], ["O", 0.8902, 0.1211, 0.4878], ["O", 0.1307, 0.0119, 0.769], ["O", 0.3899, 0.2711, 0.6436], ["In", 0.0911, 0.4005, 0.9176], ["O", 0.709, 0.0349, 0.7356], ["O", 0.8799, 0.5382, 0.7101], ["O", 0.551, 0.2731, 0.7453], ["O", 0.2846, 0.7367, 0.8973], ["Ga", 0.4326, 0.0881, 0.559], ["Ga", 0.916, 0.2844, 0.5011], ["Ga", 0.808, 0.4871, 0.6589], ["O", 0.1808, 0.6299, 0.6782], ["Ga", 0.9738, 0.3599, 0.5852], ["O", 0.2982, 0.7629, 0.4736], ["O", 0.6888, 0.9025, 0.6446], ["O", 0.2443, 0.4662, 0.5363], ["Ga", 0.5611, 0.6819, 0.7286], ["O", 0.2852, 0.1792, 0.5584], ["O", 0.3031, 0.1434, 0.7106], ["O", 0.9718, 0.1161, 0.8382]]}, "structure_after_r2scan": {"lattice_angstrom": [[10.88, 0.0, 0.0], [0.0, 10.88, 0.0], [0.0, 0.0, 31.823]], "sites_fractional": [["Si", 0.9185, 0.0046, 0.4571], ["Si", 0.2666, 0.2831, 0.427], ["Si", 0.0113, 0.5073, 0.4323], ["Si", 0.2194, 0.7153, 0.4334], ["Si", 0.5116, 0.0298, 0.4199], ["Si", 0.7108, 0.2375, 0.4298], ["Si", 0.4851, 0.4785, 0.4296], ["Si", 0.7233, 0.792, 0.4322], ["Si", 0.1208, 0.3831, 0.3845], ["Si", 0.3643, 0.1361, 0.3835], ["Si", 0.1312, 0.8596, 0.3855], ["Si", 0.3714, 0.6246, 0.3864], ["Si", 0.6205, 0.3785, 0.3827], ["Si", 0.8754, 0.1221, 0.3912], ["Si", 0.6185, 0.8876, 0.3788], ["Si", 0.8602, 0.6332, 0.396], ["Si", 0.9993, 0.2472, 0.3447], ["Si", 0.2469, 0.998, 0.3433], ["Si", 0.9909, 0.7457, 0.3458], ["Si", 0.2501, 0.5008, 0.3417], ["Si", 0.4976, 0.2505, 0.3407], ["Si", 0.7564, 0.0062, 0.3416], ["Si", 0.496, 0.7488, 0.342], ["Si", 0.7531, 0.5066, 0.3447], ["Si", 0.125, 0.125, 0.2991], ["Si", 0.375, 0.375, 0.2991], ["Si", 0.125, 0.625, 0.2991], ["Si", 0.375, 0.875, 0.2991], ["Si", 0.625, 0.125, 0.2991], ["Si", 0.875, 0.375, 0.2991], ["Si", 0.625, 0.625, 0.2991], ["Si", 0.875, 0.875, 0.2991], ["Si", 0.0, 0.0, 0.2564], ["Si", 0.25, 0.25, 0.2564], ["Si", 0.0, 0.5, 0.2564], ["Si", 0.25, 0.75, 0.2564], ["Si", 0.5, 0.0, 0.2564], ["Si", 0.75, 0.25, 0.2564], ["Si", 0.5, 0.5, 0.2564], ["Si", 0.75, 0.75, 0.2564], ["Si", 0.125, 0.375, 0.2137], ["Si", 0.375, 0.125, 0.2137], ["Si", 0.125, 0.875, 0.2137], ["Si", 0.375, 0.625, 0.2137], ["Si", 0.625, 0.375, 0.2137], ["Si", 0.875, 0.125, 0.2137], ["Si", 0.625, 0.875, 0.2137], ["Si", 0.875, 0.625, 0.2137], ["Si", 0.0, 0.25, 0.1709], ["Si", 0.25, 0.0, 0.1709], ["Si", 0.0, 0.75, 0.1709], ["Si", 0.25, 0.5, 0.1709], ["Si", 0.5, 0.25, 0.1709], ["Si", 0.75, 0.0, 0.1709], ["Si", 0.5, 0.75, 0.1709], ["Si", 0.75, 0.5, 0.1709], ["Si", 0.125, 0.125, 0.1282], ["Si", 0.375, 0.375, 0.1282], ["Si", 0.125, 0.625, 0.1282], ["Si", 0.375, 0.875, 0.1282], ["Si", 0.625, 0.125, 0.1282], ["Si", 0.875, 0.375, 0.1282], ["Si", 0.625, 0.625, 0.1282], ["Si", 0.875, 0.875, 0.1282], ["Si", 0.002, 0.9984, 0.0836], ["Si", 0.2544, 0.2442, 0.0858], ["Si", 0.0061, 0.4943, 0.0838], ["Si", 0.2535, 0.7459, 0.0829], ["Si", 0.5038, 0.9951, 0.0854], ["Si", 0.7549, 0.2475, 0.0836], ["Si", 0.5004, 0.5028, 0.086], ["Si", 0.7571, 0.7432, 0.0868], ["Si", 0.1326, 0.3642, 0.0412], ["Si", 0.3847, 0.1236, 0.0423], ["Si", 0.1306, 0.8731, 0.0394], ["Si", 0.3749, 0.6163, 0.0386], ["Si", 0.6358, 0.3876, 0.0448], ["Si", 0.8742, 0.1167, 0.0377], ["Si", 0.6273, 0.8622, 0.0455], ["Si", 0.8874, 0.627, 0.0417], ["Si", 0.0289, 0.2194, 0.9981], ["Si", 0.2453, 0.0157, 0.9987], ["Si", 0.9877, 0.769, 0.9959], ["Si", 0.2764, 0.4621, 0.996], ["Si", 0.496, 0.276, 0.0063], ["Si", 0.7651, 0.9579, 0.0006], ["Si", 0.5272, 0.7224, 0.0003], ["Si", 0.7434, 0.5283, 0.9992], ["Ga", 0.25, 0.2932, 0.7386], ["Ga", 0.0293, 0.5249, 0.8297], ["O", 0.4752, 0.708, 0.5289], ["Ga", 0.9153, 0.2277, 0.6774], ["O", 0.2133, 0.6905, 0.7603], ["O", 0.3776, 0.3782, 0.4403], ["In", 0.7007, 0.8841, 0.5385], ["O", 0.8894, 0.3554, 0.6384], ["Ga", 0.4214, 0.126, 0.6669], ["Ga", 0.5055, 0.901, 0.6366], ["Ga", 0.088, 0.8335, 0.7815], ["O", 0.594, 0.2153, 0.9745], ["O", 0.4528, 0.8016, 0.7601], ["O", 0.0718, 0.9335, 0.8949], ["O", 0.7356, 0.7332, 0.7948], ["O", 0.0304, 0.9281, 0.4788], ["O", 0.6122, 0.1286, 0.4384], ["O", 0.1137, 0.2969, 0.6167], ["Ga", 0.0207, 0.1636, 0.7826], ["Ga", 0.0144, 0.8821, 0.5334], ["Ga", 0.6825, 0.9526, 0.9042], ["O", 0.1061, 0.0559, 0.6435], ["Ga", 0.7074, 0.0422, 0.6791], ["Ga", 0.3941, 0.8606, 0.9188], ["O", 0.7434, 0.6135, 0.8662], ["O", 0.4504, 0.9677, 0.4602], ["Ga", 0.4513, 0.8199, 0.4841], ["Ga", 0.6498, 0.2108, 0.923], ["O", 0.0531, 0.0077, 0.5707], ["Ga", 0.5161, 0.3714, 0.8689], ["Ga", 0.3339, 0.5809, 0.8787], ["Ga", 0.8836, 0.6645, 0.569], ["O", 0.4304, 0.057, 0.7909], ["Ga", 0.2033, 0.3099, 0.5215], ["Ga", 0.4829, 0.4134, 0.7794], ["O", 0.1783, 0.244, 0.7903], ["O", 0.4344, 0.0399, 0.6145], ["O", 0.732, 0.3005, 0.4767], ["Ga", 0.3503, 0.838, 0.7143], ["O", 0.4116, 0.6904, 0.6914], ["O", 0.4154, 0.6212, 0.8298], ["Ga", 0.1031, 0.7633, 0.9012], ["Ga", 0.2387, 0.3713, 0.6458], ["O", 0.4429, 0.4807, 0.9029], ["In", 0.1823, 0.0866, 0.9088], ["Ga", 0.3166, 0.6526, 0.641], ["Ga", 0.5786, 0.113, 0.7664], ["O", 0.8004, 0.6322, 0.6248], ["O", 0.5169, 0.9417, 0.8853], ["O", 0.0293, 0.7138, 0.5346], ["O", 0.1391, 0.117, 0.9795], ["O", 0.1169, 0.6112, 0.4465], ["O", 0.9511, 0.8622, 0.814], ["O", 0.8139, 0.4914, 0.9559], ["Ga", 0.6355, 0.3078, 0.6985], ["O", 0.3884, 0.9327, 0.539], ["O", 0.2951, 0.9743, 0.9499], ["O", 0.2356, 0.8551, 0.8139], ["Ga", 0.6804, 0.5699, 0.8109], ["O", 0.4443, 0.9578, 0.6882], ["O", 0.8993, 0.2851, 0.7889], ["O", 0.9452, 0.4346, 0.8732], ["O", 0.5382, 0.2224, 0.5574], ["O", 0.0642, 0.4814, 0.7723], ["O", 0.3855, 0.3604, 0.9857], ["Ga", 0.2389, 0.3241, 0.8393], ["Ga", 0.4813, 0.0882, 0.8505], ["O", 0.5807, 0.5496, 0.7582], ["Ga", 0.1386, 0.592, 0.5532], ["O", 0.5958, 0.4608, 0.5554], ["O", 0.2101, 0.5018, 0.952], ["O", 0.1893, 0.4877, 0.8553], ["O", 0.559, 0.5091, 0.4718], ["O", 0.8053, 0.9001, 0.4571], ["Ga", 0.8435, 0.7418, 0.8422], ["O", 0.6114, 0.4173, 0.8213], ["O", 0.1721, 0.2625, 0.8879], ["O", 0.8822, 0.8535, 0.5768], ["O", 0.5937, 0.1671, 0.6678], ["O", 0.0408, 0.7163, 0.9517], ["O", 0.6321, 0.4309, 0.6582], ["Ga", 0.779, 0.7703, 0.6567], ["O", 0.8789, 0.8688, 0.9851], ["O", 0.8553, 0.0833, 0.6517], ["O", 0.7472, 0.6764, 0.535], ["O", 0.97, 0.4174, 0.4706], ["O", 0.7553, 0.1078, 0.8952], ["O", 0.2095, 0.235, 0.4708], ["Ga", 0.2688, 0.0217, 0.8038], ["O", 0.8232, 0.3216, 0.5507], ["O", 0.7076, 0.727, 0.708], ["O", 0.0457, 0.2665, 0.5417], ["O", 0.6149, 0.7536, 0.4658], ["Ga", 0.3661, 0.7841, 0.5646], ["O", 0.1893, 0.8874, 0.7027], ["O", 0.8466, 0.537, 0.7911], ["O", 0.8102, 0.8715, 0.8791], ["O", 0.0107, 0.6766, 0.8588], ["Ga", 0.9002, 0.419, 0.7524], ["O", 0.7051, 0.3462, 0.8906], ["In", 0.5006, 0.385, 0.6061], ["O", 0.3994, 0.328, 0.8251], ["O", 0.9939, 0.5294, 0.5797], ["O", 0.6781, 0.9769, 0.96], ["Ga", 0.1897, 0.5396, 0.7333], ["O", 0.3421, 0.4938, 0.6252], ["O", 0.3041, 0.0686, 0.8581], ["Ga", 0.661, 0.3162, 0.5315], ["Ga", 0.0692, 0.7641, 0.6902], ["Ga", 0.8322, 0.6756, 0.7482], ["Ga", 0.9412, 0.9677, 0.8593], ["O", 0.5047, 0.2104, 0.891], ["Ga", 0.9627, 0.9677, 0.6206], ["Ga", 0.7973, 0.4878, 0.8997], ["O", 0.3324, 0.4391, 0.7511], ["In", 0.7909, 0.2285, 0.8412], ["Ga", 0.1398, 0.1449, 0.5891], ["O", 0.4798, 0.7785, 0.9566], ["O", 0.4421, 0.7614, 0.6162], ["Ga", 0.3414, 0.7295, 0.7975], ["O", 0.9425, 0.8341, 0.6591], ["O", 0.0232, 0.1694, 0.7191], ["O", 0.233, 0.7005, 0.5874], ["O", 0.9828, 0.278, 0.9544], ["O", 0.8014, 0.306, 0.713], ["O", 0.9836, 0.7578, 0.7404], ["Ga", 0.1456, 0.058, 0.7006], ["O", 0.6347, 0.6251, 0.9865], ["O", 0.6344, 0.1318, 0.8205], ["Ga", 0.6033, 0.5999, 0.5178], ["O", 0.167, 0.3915, 0.6986], ["O", 0.8885, 0.1171, 0.4884], ["O", 0.1223, 0.0157, 0.7707], ["O", 0.3811, 0.2756, 0.6434], ["In", 0.0804, 0.404, 0.9199], ["O", 0.6928, 0.0356, 0.735], ["O", 0.8723, 0.5399, 0.7088], ["O", 0.5395, 0.2768, 0.7451], ["O", 0.2765, 0.7407, 0.8978], ["Ga", 0.423, 0.0913, 0.5587], ["Ga", 0.9106, 0.2813, 0.5006], ["Ga", 0.798, 0.4889, 0.6583], ["O", 0.1704, 0.636, 0.6769], ["Ga", 0.9654, 0.3625, 0.5852], ["O", 0.2941, 0.7591, 0.474], ["O", 0.6752, 0.9027, 0.6449], ["O", 0.232, 0.4684, 0.534], ["Ga", 0.5492, 0.6877, 0.7282], ["O", 0.2779, 0.1848, 0.5577], ["O", 0.2905, 0.1493, 0.7095], ["O", 0.9592, 0.1188, 0.8375]]}, "definitions": "The barrier for holes is the channel's valence edge less the insulator's, and that for electrons is the insulator's conduction edge less the channel's. By our own rule, the glass's valence edge passes over one filled level for every 20 anions, which in oxides usually puts it 0.2 to 0.7 eV under the highest, and with nitrogen can put it further. Its conduction edge passes over up to as many empty levels that are spread over fewer than ten atoms.", "notes_on_the_results": {"why_null": "Most of this design's stacks have no gap, so charge can cross their interfaces and pin the line-up. The mean barriers are left null, as are those of each stack with no gap."}, "run_times": ["r²SCAN and HSE06 on the channel's crystal in our DFT code (8 atoms): 26 s on 16 vCPUs (Intel Xeon).", "melt, quench and vibrations of the glass with PET-MAD, 6 runs (125 atoms): 2,489 to 2,679 s each on 4 vCPUs (AMD EPYC).", "r²SCAN relaxation of the glass in our DFT code, 6 runs (125 atoms): 216 to 1,384 s each on 16 vCPUs (AMD EPYC, Intel Xeon).", "levels of the glass in our DFT code, once with HSE06 and twice with dielectric-dependent PBE0, 6 runs (125 atoms): 397 to 1,315 s each on 16 vCPUs (AMD EPYC, Intel Xeon).", "melt and quench of the insulator on the channel with PET-MAD, 10 runs (239 atoms): 764 to 2,021 s each on 16 vCPUs (AMD EPYC, Intel Xeon).", "r²SCAN relaxation of the stack in our DFT code, 10 runs (239 atoms): 159 to 320 s each on 16 vCPUs (AMD EPYC, Intel Xeon)."]}